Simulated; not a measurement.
{"formula": "CsRbB2Cl8", "space_group": "P-3", "property": "Bader charges", "method": {"name": "r²SCAN+rVV10, with Bader's analysis of the density", "program": "our DFT code", "known_error": "In our tests on over 100 crystals, our DFT code's and VASP's mean charges of an element differed by 0.01 e in the median, and by about 0.3 e at most, in perchlorates, where our DFT code's match a calculation with all the electrons."}, "notes": ["A Bader charge is not an oxidation state: in a salt it's usually smaller, and in an alloy it also counts how the atoms share the space.", "Our own script averages the atoms' charges, and gives any maximum of the density on a bond between two like atoms of a non-metal or metalloid to those atoms.", "The remaining notes are on the crystal's structure and ground state.", "The gap of a halide in r²SCAN+rVV10 is typically 25 to 35% too narrow, by our tests."], "values": {"mean_charges_e": {"Cs": 0.89, "Rb": 0.89, "B": 2.04, "Cl": -0.73}, "mean_basin_volumes_Å3": {"Cs": 38.0, "Rb": 29.4, "B": 2.5, "Cl": 31.5}}, "structure": {"cell": {"a": 6.254, "c": 9.726}, "sites": [["Cs", "1a", 0, 0, 0], ["Rb", "1b", 0, 0, 0.5], ["B", "2d", "1/3", "2/3", 0.2247], ["Cl", "2d", "1/3", "2/3", 0.0342], ["Cl", "6g", 0.0265, 0.4214, 0.2876]], "relaxed_in": "r²SCAN+rVV10", "starting_structure": "a calculated one from the Alexandria database"}, "ground_state": {"method": "r²SCAN+rVV10", "program": "our DFT code", "energy_above_hull_meV_per_atom": 19, "magnetic_order": "none"}, "run_times": {"this_property": ["Our DFT code, r²SCAN+rVV10 single point with Bader charges (12 atoms, 150 k-points): 12 s on 16 vCPUs (Intel Xeon)."]}}